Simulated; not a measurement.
{"material": "amorphous Y₀.₇Hf₀.₃O₁.₆₅ on 4H-SiC", "family": "amorphous insulators on GaN and silicon carbide", "design": {"channel": "4H-SiC", "host": "Y", "guest": "Hf", "share": 0.3, "nitrogen": 0}, "what": "one periodic stack of amorphous Y₀.₇Hf₀.₃O₁.₆₅ and 4H-SiC(0001), with two interfaces", "formula": "Hf10Y24C120H24O68Si120", "method": "Quenched from the melt with the learned potential PET-MAD, and partly relaxed in r²SCAN with the channel's inner planes held. The barriers use this stack's line-up, HSE06 edges for the channel, and dielectric-dependent PBE0 edges for the vibrating glass. The channel is two mirrored halves, whose backs are capped with hydrogen and face each other across a gap.", "check_against_measurements": {"summary": "Barriers for holes were compared with 18 photoemission values from three groups, mostly of simple oxides on GaN. A change of insulator within one group's values was 0.63 eV off, against 1.03 eV for predicting no change, but among the metal oxides alone it was hardly better than predicting no change. Barriers for electrons failed the same check (1.6 eV off, no better than no change), and oxynitrides, the interface's own dipole and the other properties are unchecked.", "properties": {"barrier for holes": {"bar": "missed, with an error in a change of 0.63 eV, where 0.5 was allowed and predicting no change gives 1.03", "least_change_taken_as_resolved": "0.65 eV"}}, "failed": {"barrier for electrons": "an error in a change of 1.63 eV, against a bar of 0.50 and 1.60 for predicting no change"}}, "known_limit": "Against 12 measured cases on GaN and SiC, ten of this method's conduction edges were within about 0.8 eV, as often high as low. MgO's was about 3 eV too low, and that of an oxide of Al and Ti 1.5 eV too high. So a change in the barrier for electrons between insulators was no better than predicting none.", "caveats": ["By our own rule, a cell is partly crystallised if its cations' strongest Bragg peak is over half a perfect crystal's. Glassy ones have 0.15 to 0.4 of it, and some lie between.", "The hybrid's gaps of these glasses can miss those of real films by about 2 eV either way. Silica's is 9.9 eV against a measured 8.9 (Afanas'ev and Stesmans, 2000), and MgO's barriers on GaN are 2.3 eV for holes and 0.1 for electrons, against a measured 1.2 and 2.8 (Supardan and colleagues, 2019)."], "quench_ps": 13.8, "partly_crystallised": false, "strongest_bragg_peak_of_the_cations": 0.354, "barriers_ev": {"electrons": 0.334, "holes": 2.422}, "r2scan_gap_at_one_k_point_ev": 2.28, "largest_force_left_ev_angstrom": 0.068, "structure_from_learned_potential": {"lattice_angstrom": [[9.228, 5.328, 0.0], [-9.228, 5.328, 0.0], [0.0, 0.0, 44.775]], "sites_fractional": [["Si", 0.9953, 0.5015, 0.611], ["Si", 0.171, 0.8357, 0.6106], ["Si", 0.0006, 0.9969, 0.6125], ["Si", 0.1665, 0.335, 0.6114], ["Si", 0.3293, 0.6642, 0.6124], ["Si", 0.3314, 0.1662, 0.6109], ["Si", 0.4966, 0.4983, 0.6135], ["Si", 0.6688, 0.8332, 0.6139], ["Si", 0.5005, 0.0023, 0.6124], ["Si", 0.6642, 0.3345, 0.6115], ["Si", 0.8312, 0.6639, 0.6117], ["Si", 0.8355, 0.1716, 0.6129], ["C", 0.1662, 0.6675, 0.5976], ["C", 0.3354, 0.0018, 0.5973], ["C", 0.1643, 0.1657, 0.5981], ["C", 0.3336, 0.5009, 0.598], ["C", 0.5003, 0.8334, 0.5997], ["C", 0.4969, 0.3339, 0.5979], ["C", 0.6647, 0.6656, 0.5991], ["C", 0.8342, 0.001, 0.5995], ["C", 0.6669, 0.167, 0.5984], ["C", 0.8299, 0.5001, 0.597], ["C", 0.0003, 0.8313, 0.598], ["C", 0.0001, 0.3355, 0.5978], ["Si", 0.1667, 0.6667, 0.5556], ["Si", 0.334, 0.0004, 0.5554], ["Si", 0.1659, 0.1664, 0.5558], ["Si", 0.3337, 0.5003, 0.5559], ["Si", 0.5003, 0.8334, 0.5566], ["Si", 0.4994, 0.3338, 0.5559], ["Si", 0.6659, 0.6663, 0.5564], ["Si", 0.8333, 0.0002, 0.5565], ["Si", 0.6667, 0.1665, 0.5561], ["Si", 0.8326, 0.5001, 0.5554], ["Si", 0.9998, 0.8328, 0.5558], ["Si", 0.9998, 0.3335, 0.5558], ["C", 0.1667, 0.5, 0.5419], ["C", 0.3333, 0.8333, 0.5419], ["C", 0.1667, 1.0, 0.5419], ["C", 0.3333, 0.3333, 0.5419], ["C", 0.5, 0.6667, 0.5419], ["C", 0.5, 0.1667, 0.5419], ["C", 0.6667, 0.5, 0.5419], ["C", 0.8333, 0.8333, 0.5419], ["C", 0.6667, 1.0, 0.5419], ["C", 0.8333, 0.3333, 0.5419], ["C", 0.0, 0.6667, 0.5419], ["C", 0.0, 0.1667, 0.5419], ["Si", 0.1667, 0.5, 0.4996], ["Si", 0.3333, 0.8333, 0.4996], ["Si", 0.1667, 1.0, 0.4996], ["Si", 0.3333, 0.3333, 0.4996], ["Si", 0.5, 0.6667, 0.4996], ["Si", 0.5, 0.1667, 0.4996], ["Si", 0.6667, 0.5, 0.4996], ["Si", 0.8333, 0.8333, 0.4996], ["Si", 0.6667, 1.0, 0.4996], ["Si", 0.8333, 0.3333, 0.4996], ["Si", 0.0, 0.6667, 0.4996], ["Si", 0.0, 0.1667, 0.4996], ["C", 0.1667, 0.6667, 0.4855], ["C", 0.3333, 0.0, 0.4855], ["C", 0.1667, 0.1667, 0.4855], ["C", 0.3333, 0.5, 0.4855], ["C", 0.5, 0.8333, 0.4855], ["C", 0.5, 0.3333, 0.4855], ["C", 0.6667, 0.6667, 0.4855], ["C", 0.8333, 0.0, 0.4855], ["C", 0.6667, 0.1667, 0.4855], ["C", 0.8333, 0.5, 0.4855], ["C", 0.0, 0.8333, 0.4855], ["C", 0.0, 0.3333, 0.4855], ["Si", 0.1667, 0.6667, 0.4433], ["Si", 0.3333, 0.0, 0.4433], ["Si", 0.1667, 0.1667, 0.4433], ["Si", 0.3333, 0.5, 0.4433], ["Si", 0.5, 0.8333, 0.4433], ["Si", 0.5, 0.3333, 0.4433], ["Si", 0.6667, 0.6667, 0.4433], ["Si", 0.8333, 0.0, 0.4433], ["Si", 0.6667, 0.1667, 0.4433], ["Si", 0.8333, 0.5, 0.4433], ["Si", 0.0, 0.8333, 0.4433], ["Si", 0.0, 0.3333, 0.4433], ["C", 1.0, 0.5, 0.4294], ["C", 0.1667, 0.8333, 0.4294], ["C", 0.0, 0.0, 0.4294], ["C", 0.1667, 0.3333, 0.4294], ["C", 0.3333, 0.6667, 0.4294], ["C", 0.3333, 0.1667, 0.4294], ["C", 0.5, 0.5, 0.4294], ["C", 0.6667, 0.8333, 0.4294], ["C", 0.5, 1.0, 0.4294], ["C", 0.6667, 0.3333, 0.4294], ["C", 0.8333, 0.6667, 0.4294], ["C", 0.8333, 0.1667, 0.4294], ["Si", 1.0, 0.5, 0.3871], ["Si", 0.1667, 0.8333, 0.3871], ["Si", 0.0, 0.0, 0.3871], ["Si", 0.1667, 0.3333, 0.3871], ["Si", 0.3333, 0.6667, 0.3871], ["Si", 0.3333, 0.1667, 0.3871], ["Si", 0.5, 0.5, 0.3871], ["Si", 0.6667, 0.8333, 0.3871], ["Si", 0.5, 1.0, 0.3871], ["Si", 0.6667, 0.3333, 0.3871], ["Si", 0.8333, 0.6667, 0.3871], ["Si", 0.8333, 0.1667, 0.3871], ["C", 0.1667, 0.6667, 0.373], ["C", 0.3333, 0.0, 0.373], ["C", 0.1667, 0.1667, 0.373], ["C", 0.3333, 0.5, 0.373], ["C", 0.5, 0.8333, 0.373], ["C", 0.5, 0.3333, 0.373], ["C", 0.6667, 0.6667, 0.373], ["C", 0.8333, 0.0, 0.373], ["C", 0.6667, 0.1667, 0.373], ["C", 0.8333, 0.5, 0.373], ["C", 0.0, 0.8333, 0.373], ["C", 0.0, 0.3333, 0.373], ["H", 0.1667, 0.6667, 0.3491], ["H", 0.3333, 0.0, 0.3491], ["H", 0.1667, 0.1667, 0.3491], ["H", 0.3333, 0.5, 0.3491], ["H", 0.5, 0.8333, 0.3491], ["H", 0.5, 0.3333, 0.3491], ["H", 0.6667, 0.6667, 0.3491], ["H", 0.8333, 0.0, 0.3491], ["H", 0.6667, 0.1667, 0.3491], ["H", 0.8333, 0.5, 0.3491], ["H", 0.0, 0.8333, 0.3491], ["H", 0.0, 0.3333, 0.3491], ["Si", 0.0003, 0.5009, 0.9998], ["Si", 0.1621, 0.8379, 0.9987], ["Si", 0.0057, 0.0109, 0.9999], ["Si", 0.1663, 0.3382, 0.0012], ["Si", 0.3359, 0.672, 0.9979], ["Si", 0.337, 0.1702, 0.9995], ["Si", 0.5001, 0.5022, 0.9994], ["Si", 0.677, 0.8376, 0.9996], ["Si", 0.5002, 0.9997, 0.999], ["Si", 0.6679, 0.3324, 0.0005], ["Si", 0.8308, 0.6638, 0.001], ["Si", 0.8318, 0.1666, 0.9996], ["C", 0.1674, 0.6702, 0.0123], ["C", 0.3323, 0.0007, 0.0133], ["C", 0.1723, 0.1738, 0.0142], ["C", 0.3342, 0.5046, 0.0134], ["C", 0.5043, 0.8342, 0.0127], ["C", 0.5025, 0.3366, 0.0137], ["C", 0.6663, 0.6666, 0.0142], ["C", 0.8369, 0.005, 0.0143], ["C", 0.6663, 0.166, 0.014], ["C", 0.8348, 0.4997, 0.0144], ["C", 0.9968, 0.8362, 0.0136], ["C", 0.9984, 0.3346, 0.0142], ["Si", 0.1671, 0.6675, 0.0555], ["Si", 0.333, 1.0, 0.0557], ["Si", 0.1678, 0.1678, 0.0563], ["Si", 0.3338, 0.5013, 0.056], ["Si", 0.5007, 0.8333, 0.0555], ["Si", 0.5003, 0.3339, 0.056], ["Si", 0.6663, 0.6666, 0.0563], ["Si", 0.8337, 0.0008, 0.0562], ["Si", 0.6665, 0.1662, 0.0561], ["Si", 0.8337, 0.4998, 0.0564], ["Si", 0.9995, 0.834, 0.056], ["Si", 0.9994, 0.3334, 0.0563], ["C", 0.1667, 0.5, 0.0702], ["C", 0.3333, 0.8333, 0.0702], ["C", 0.1667, 1.0, 0.0702], ["C", 0.3333, 0.3333, 0.0702], ["C", 0.5, 0.6667, 0.0702], ["C", 0.5, 0.1667, 0.0702], ["C", 0.6667, 0.5, 0.0702], ["C", 0.8333, 0.8333, 0.0702], ["C", 0.6667, 1.0, 0.0702], ["C", 0.8333, 0.3333, 0.0702], ["C", 0.0, 0.6667, 0.0702], ["C", 0.0, 0.1667, 0.0702], ["Si", 0.1667, 0.5, 0.1125], ["Si", 0.3333, 0.8333, 0.1125], ["Si", 0.1667, 1.0, 0.1125], ["Si", 0.3333, 0.3333, 0.1125], ["Si", 0.5, 0.6667, 0.1125], ["Si", 0.5, 0.1667, 0.1125], ["Si", 0.6667, 0.5, 0.1125], ["Si", 0.8333, 0.8333, 0.1125], ["Si", 0.6667, 1.0, 0.1125], ["Si", 0.8333, 0.3333, 0.1125], ["Si", 0.0, 0.6667, 0.1125], ["Si", 0.0, 0.1667, 0.1125], ["C", 0.1667, 0.6667, 0.1266], ["C", 0.3333, 0.0, 0.1266], ["C", 0.1667, 0.1667, 0.1266], ["C", 0.3333, 0.5, 0.1266], ["C", 0.5, 0.8333, 0.1266], ["C", 0.5, 0.3333, 0.1266], ["C", 0.6667, 0.6667, 0.1266], ["C", 0.8333, 0.0, 0.1266], ["C", 0.6667, 0.1667, 0.1266], ["C", 0.8333, 0.5, 0.1266], ["C", 0.0, 0.8333, 0.1266], ["C", 0.0, 0.3333, 0.1266], ["Si", 0.1667, 0.6667, 0.1687], ["Si", 0.3333, 0.0, 0.1687], ["Si", 0.1667, 0.1667, 0.1687], ["Si", 0.3333, 0.5, 0.1687], ["Si", 0.5, 0.8333, 0.1687], ["Si", 0.5, 0.3333, 0.1687], ["Si", 0.6667, 0.6667, 0.1687], ["Si", 0.8333, 0.0, 0.1687], ["Si", 0.6667, 0.1667, 0.1687], ["Si", 0.8333, 0.5, 0.1687], ["Si", 0.0, 0.8333, 0.1687], ["Si", 0.0, 0.3333, 0.1687], ["C", 1.0, 0.5, 0.1826], ["C", 0.1667, 0.8333, 0.1826], ["C", 0.0, 0.0, 0.1826], ["C", 0.1667, 0.3333, 0.1826], ["C", 0.3333, 0.6667, 0.1826], ["C", 0.3333, 0.1667, 0.1826], ["C", 0.5, 0.5, 0.1826], ["C", 0.6667, 0.8333, 0.1826], ["C", 0.5, 1.0, 0.1826], ["C", 0.6667, 0.3333, 0.1826], ["C", 0.8333, 0.6667, 0.1826], ["C", 0.8333, 0.1667, 0.1826], ["Si", 1.0, 0.5, 0.2249], ["Si", 0.1667, 0.8333, 0.2249], ["Si", 0.0, 0.0, 0.2249], ["Si", 0.1667, 0.3333, 0.2249], ["Si", 0.3333, 0.6667, 0.2249], ["Si", 0.3333, 0.1667, 0.2249], ["Si", 0.5, 0.5, 0.2249], ["Si", 0.6667, 0.8333, 0.2249], ["Si", 0.5, 1.0, 0.2249], ["Si", 0.6667, 0.3333, 0.2249], ["Si", 0.8333, 0.6667, 0.2249], ["Si", 0.8333, 0.1667, 0.2249], ["C", 0.1667, 0.6667, 0.239], ["C", 0.3333, 0.0, 0.239], ["C", 0.1667, 0.1667, 0.239], ["C", 0.3333, 0.5, 0.239], ["C", 0.5, 0.8333, 0.239], ["C", 0.5, 0.3333, 0.239], ["C", 0.6667, 0.6667, 0.239], ["C", 0.8333, 0.0, 0.239], ["C", 0.6667, 0.1667, 0.239], ["C", 0.8333, 0.5, 0.239], ["C", 0.0, 0.8333, 0.239], ["C", 0.0, 0.3333, 0.239], ["H", 0.1667, 0.6667, 0.2629], ["H", 0.3333, 0.0, 0.2629], ["H", 0.1667, 0.1667, 0.2629], ["H", 0.3333, 0.5, 0.2629], ["H", 0.5, 0.8333, 0.2629], ["H", 0.5, 0.3333, 0.2629], ["H", 0.6667, 0.6667, 0.2629], ["H", 0.8333, 0.0, 0.2629], ["H", 0.6667, 0.1667, 0.2629], ["H", 0.8333, 0.5, 0.2629], ["H", 0.0, 0.8333, 0.2629], ["H", 0.0, 0.3333, 0.2629], ["O", 0.3378, 0.1953, 0.8981], ["Y", 0.3132, 0.3062, 0.6808], ["O", 0.6436, 0.3769, 0.9079], ["O", 0.1428, 0.839, 0.9623], ["O", 0.3235, 0.1574, 0.6476], ["O", 0.9187, 0.4095, 0.9085], ["Y", 0.5216, 0.1025, 0.8023], ["Y", 0.5456, 0.3253, 0.7451], ["O", 0.6734, 0.8304, 0.651], ["O", 0.1074, 0.2845, 0.9032], ["O", 0.1597, 0.9709, 0.7024], ["O", 0.6895, 0.0391, 0.6973], ["O", 0.0662, 0.5158, 0.7582], ["O", 0.2015, 0.6784, 0.8788], ["O", 0.5822, 0.7402, 0.7156], ["O", 0.9561, 0.6792, 0.9111], ["O", 0.4656, 0.2063, 0.6997], ["Y", 0.2156, 0.7469, 0.9293], ["O", 0.503, 0.5704, 0.7824], ["Hf", 0.9048, 0.533, 0.7345], ["O", 0.491, 0.5042, 0.9624], ["Hf", 0.8704, 0.666, 0.7984], ["O", 0.7066, 0.7119, 0.9029], ["O", 0.0007, 0.9795, 0.6493], ["O", 0.8911, 0.8563, 0.7864], ["O", 0.3871, 0.8834, 0.8202], ["O", 0.7057, 0.8372, 0.9635], ["Y", 0.9739, 0.5851, 0.8667], ["O", 0.0973, 0.158, 0.824], ["O", 0.8212, 0.6447, 0.9643], ["O", 0.8339, 0.6676, 0.649], ["Y", 0.5195, 0.3509, 0.868], ["Hf", 0.9888, 0.3116, 0.9361], ["O", 0.3491, 0.1824, 0.9628], ["O", 0.9204, 0.3628, 0.713], ["Y", 0.4996, 0.7619, 0.809], ["O", 0.2808, 0.6018, 0.712], ["Hf", 0.3463, 0.0221, 0.6794], ["O", 0.8435, 0.1835, 0.6496], ["O", 0.7649, 0.4986, 0.7703], ["O", 0.391, 0.9057, 0.7083], ["Y", 0.6312, 0.9757, 0.7437], ["Y", 0.3083, 0.3295, 0.933], ["O", 0.3733, 0.9393, 0.9065], ["Y", 0.8785, 0.0438, 0.805], ["Y", 0.7105, 0.2546, 0.6843], ["O", 0.9562, 0.2728, 0.7874], ["Y", 0.2271, 0.4811, 0.8694], ["O", 0.7303, 0.4665, 0.7086], ["O", 0.0465, 0.6632, 0.7013], ["O", 0.4152, 0.2286, 0.7848], ["O", 0.0156, 0.7378, 0.7558], ["Y", 0.3066, 0.3408, 0.8025], ["O", 0.3388, 0.6798, 0.9607], ["Hf", 0.8292, 0.8017, 0.8674], ["O", 0.898, 0.0697, 0.7455], ["Y", 0.8861, 0.0499, 0.6814], ["O", 0.3172, 0.657, 0.649], ["Y", 0.6567, 0.6121, 0.6863], ["O", 0.1571, 0.3477, 0.9641], ["O", 0.0663, 0.8762, 0.858], ["O", 0.4222, 0.7666, 0.762], ["O", 0.604, 0.1602, 0.7527], ["O", 0.9383, 0.9748, 0.8943], ["O", 0.233, 0.3821, 0.7575], ["O", 0.8694, 0.8217, 0.7023], ["O", 0.6615, 0.338, 0.6471], ["Hf", 0.4201, 0.5814, 0.7429], ["O", 0.0069, 0.4141, 0.8472], ["O", 0.4907, 0.0022, 0.6498], ["O", 0.4984, 0.0001, 0.9632], ["O", 0.838, 0.1717, 0.9626], ["O", 0.0199, 0.033, 0.9641], ["Y", 0.2988, 0.9182, 0.8609], ["O", 0.49, 0.4924, 0.6507], ["Y", 0.9123, 0.8498, 0.9365], ["Y", 0.4905, 0.8126, 0.679], ["O", 0.1841, 0.8518, 0.648], ["O", 0.674, 0.3305, 0.9638], ["O", 0.0259, 0.6356, 0.8142], ["O", 0.1746, 0.3425, 0.6479], ["O", 0.3772, 0.5262, 0.9057], ["Y", 0.2311, 0.7468, 0.7387], ["O", 0.7299, 0.8595, 0.8383], ["O", 0.2704, 0.5453, 0.8178], ["O", 0.9874, 0.5081, 0.6468], ["O", 0.7878, 0.6119, 0.842], ["Y", 0.1337, 0.1236, 0.8705], ["O", 0.4843, 0.1575, 0.8469], ["O", 0.0938, 0.2472, 0.7025], ["O", 0.6556, 0.9888, 0.793], ["Hf", 0.0683, 0.4746, 0.8056], ["Y", 0.9963, 0.9261, 0.7419], ["Y", 0.4881, 0.1452, 0.9316], ["O", 0.3462, 0.3737, 0.8505], ["Hf", 0.8144, 0.4911, 0.9342], ["O", 0.9927, 0.4903, 0.9619], ["Y", 0.534, 0.6904, 0.9335], ["Hf", 0.0284, 0.2976, 0.7435], ["O", 0.4633, 0.4524, 0.7156], ["Y", 0.117, 0.4782, 0.6776], ["Hf", 0.0096, 0.7975, 0.6747]]}, "structure_after_r2scan": {"lattice_angstrom": [[9.228, 5.328, 0.0], [-9.228, 5.328, 0.0], [0.0, 0.0, 44.775]], "sites_fractional": [["Si", 0.9956, 0.5014, 0.611], ["Si", 0.1701, 0.8334, 0.6105], ["Si", 0.0007, 0.9945, 0.6127], ["Si", 0.1664, 0.3331, 0.6115], ["Si", 0.328, 0.6617, 0.6124], ["Si", 0.3313, 0.1639, 0.6112], ["Si", 0.496, 0.4965, 0.6135], ["Si", 0.6688, 0.8319, 0.6137], ["Si", 0.5002, 0.0002, 0.6126], ["Si", 0.6642, 0.3331, 0.6119], ["Si", 0.8301, 0.6617, 0.6115], ["Si", 0.8358, 0.1705, 0.6131], ["C", 0.1661, 0.6662, 0.5974], ["C", 0.335, 0.9999, 0.5975], ["C", 0.1644, 0.164, 0.5983], ["C", 0.3331, 0.4991, 0.598], ["C", 0.4997, 0.8315, 0.5999], ["C", 0.4969, 0.3321, 0.5982], ["C", 0.6642, 0.6642, 0.5991], ["C", 0.8346, 0.0001, 0.5996], ["C", 0.6668, 0.1657, 0.5987], ["C", 0.8294, 0.4982, 0.597], ["C", 0.9996, 0.8293, 0.5981], ["C", 0.0002, 0.3347, 0.598], ["Si", 0.1666, 0.6665, 0.5556], ["Si", 0.334, 0.0001, 0.5555], ["Si", 0.1659, 0.1661, 0.556], ["Si", 0.3336, 0.4999, 0.556], ["Si", 0.5001, 0.8329, 0.5566], ["Si", 0.4993, 0.3334, 0.556], ["Si", 0.6657, 0.6658, 0.5563], ["Si", 0.8335, 0.0001, 0.5566], ["Si", 0.6667, 0.1663, 0.5562], ["Si", 0.8324, 0.4996, 0.5555], ["Si", 0.9998, 0.8324, 0.5558], ["Si", 0.9999, 0.3334, 0.5559], ["C", 0.1667, 0.5, 0.5419], ["C", 0.3333, 0.8333, 0.5419], ["C", 0.1667, 1.0, 0.5419], ["C", 0.3333, 0.3333, 0.5419], ["C", 0.5, 0.6667, 0.5419], ["C", 0.5, 0.1667, 0.5419], ["C", 0.6667, 0.5, 0.5419], ["C", 0.8333, 0.8333, 0.5419], ["C", 0.6667, 1.0, 0.5419], ["C", 0.8333, 0.3333, 0.5419], ["C", 0.0, 0.6667, 0.5419], ["C", 0.0, 0.1667, 0.5419], ["Si", 0.1667, 0.5, 0.4996], ["Si", 0.3333, 0.8333, 0.4996], ["Si", 0.1667, 1.0, 0.4996], ["Si", 0.3333, 0.3333, 0.4996], ["Si", 0.5, 0.6667, 0.4996], ["Si", 0.5, 0.1667, 0.4996], ["Si", 0.6667, 0.5, 0.4996], ["Si", 0.8333, 0.8333, 0.4996], ["Si", 0.6667, 1.0, 0.4996], ["Si", 0.8333, 0.3333, 0.4996], ["Si", 0.0, 0.6667, 0.4996], ["Si", 0.0, 0.1667, 0.4996], ["C", 0.1667, 0.6667, 0.4855], ["C", 0.3333, 0.0, 0.4855], ["C", 0.1667, 0.1667, 0.4855], ["C", 0.3333, 0.5, 0.4855], ["C", 0.5, 0.8333, 0.4855], ["C", 0.5, 0.3333, 0.4855], ["C", 0.6667, 0.6667, 0.4855], ["C", 0.8333, 0.0, 0.4855], ["C", 0.6667, 0.1667, 0.4855], ["C", 0.8333, 0.5, 0.4855], ["C", 0.0, 0.8333, 0.4855], ["C", 0.0, 0.3333, 0.4855], ["Si", 0.1667, 0.6667, 0.4433], ["Si", 0.3333, 0.0, 0.4433], ["Si", 0.1667, 0.1667, 0.4433], ["Si", 0.3333, 0.5, 0.4433], ["Si", 0.5, 0.8333, 0.4433], ["Si", 0.5, 0.3333, 0.4433], ["Si", 0.6667, 0.6667, 0.4433], ["Si", 0.8333, 0.0, 0.4433], ["Si", 0.6667, 0.1667, 0.4433], ["Si", 0.8333, 0.5, 0.4433], ["Si", 0.0, 0.8333, 0.4433], ["Si", 0.0, 0.3333, 0.4433], ["C", 1.0, 0.5, 0.4294], ["C", 0.1667, 0.8333, 0.4294], ["C", 0.0, 0.0, 0.4294], ["C", 0.1667, 0.3333, 0.4294], ["C", 0.3333, 0.6667, 0.4294], ["C", 0.3333, 0.1667, 0.4294], ["C", 0.5, 0.5, 0.4294], ["C", 0.6667, 0.8333, 0.4294], ["C", 0.5, 1.0, 0.4294], ["C", 0.6667, 0.3333, 0.4294], ["C", 0.8333, 0.6667, 0.4294], ["C", 0.8333, 0.1667, 0.4294], ["Si", 1.0, 0.5, 0.3871], ["Si", 0.1667, 0.8333, 0.3871], ["Si", 0.0, 0.0, 0.3871], ["Si", 0.1667, 0.3333, 0.3871], ["Si", 0.3333, 0.6667, 0.3871], ["Si", 0.3333, 0.1667, 0.3871], ["Si", 0.5, 0.5, 0.3871], ["Si", 0.6667, 0.8333, 0.3871], ["Si", 0.5, 1.0, 0.3871], ["Si", 0.6667, 0.3333, 0.3871], ["Si", 0.8333, 0.6667, 0.3871], ["Si", 0.8333, 0.1667, 0.3871], ["C", 0.1667, 0.6667, 0.373], ["C", 0.3333, 0.0, 0.373], ["C", 0.1667, 0.1667, 0.373], ["C", 0.3333, 0.5, 0.373], ["C", 0.5, 0.8333, 0.373], ["C", 0.5, 0.3333, 0.373], ["C", 0.6667, 0.6667, 0.373], ["C", 0.8333, 0.0, 0.373], ["C", 0.6667, 0.1667, 0.373], ["C", 0.8333, 0.5, 0.373], ["C", 0.0, 0.8333, 0.373], ["C", 0.0, 0.3333, 0.373], ["H", 0.1667, 0.6667, 0.3491], ["H", 0.3333, 0.0, 0.3491], ["H", 0.1667, 0.1667, 0.3491], ["H", 0.3333, 0.5, 0.3491], ["H", 0.5, 0.8333, 0.3491], ["H", 0.5, 0.3333, 0.3491], ["H", 0.6667, 0.6667, 0.3491], ["H", 0.8333, 0.0, 0.3491], ["H", 0.6667, 0.1667, 0.3491], ["H", 0.8333, 0.5, 0.3491], ["H", 0.0, 0.8333, 0.3491], ["H", 0.0, 0.3333, 0.3491], ["Si", 0.0, 0.4992, 1.0], ["Si", 0.1621, 0.8361, 0.9988], ["Si", 0.0045, 0.0085, 0.9998], ["Si", 0.1662, 0.3364, 0.0015], ["Si", 0.3347, 0.6702, 0.9984], ["Si", 0.3366, 0.1684, 0.9997], ["Si", 0.4994, 0.5009, 0.9996], ["Si", 0.6757, 0.8357, 0.9997], ["Si", 0.5002, 0.9982, 0.9994], ["Si", 0.6667, 0.3307, 0.0006], ["Si", 0.8302, 0.6616, 0.001], ["Si", 0.8309, 0.1648, 0.9999], ["C", 0.1667, 0.6687, 0.0125], ["C", 0.3322, 0.9994, 0.0134], ["C", 0.1714, 0.1715, 0.0141], ["C", 0.3335, 0.503, 0.0136], ["C", 0.5037, 0.8329, 0.0129], ["C", 0.5018, 0.3354, 0.0137], ["C", 0.6661, 0.6651, 0.0142], ["C", 0.836, 0.0032, 0.0143], ["C", 0.6659, 0.165, 0.0142], ["C", 0.8343, 0.498, 0.0143], ["C", 0.9965, 0.8345, 0.0135], ["C", 0.9983, 0.333, 0.0142], ["Si", 0.1668, 0.6671, 0.0555], ["Si", 0.3329, 0.9997, 0.0557], ["Si", 0.1677, 0.1674, 0.0562], ["Si", 0.3336, 0.5009, 0.056], ["Si", 0.5007, 0.833, 0.0556], ["Si", 0.5003, 0.3337, 0.056], ["Si", 0.6662, 0.6662, 0.0562], ["Si", 0.8335, 0.0004, 0.0562], ["Si", 0.6664, 0.166, 0.0562], ["Si", 0.8336, 0.4994, 0.0564], ["Si", 0.9992, 0.8336, 0.0559], ["Si", 0.9992, 0.3331, 0.0563], ["C", 0.1667, 0.5, 0.0702], ["C", 0.3333, 0.8333, 0.0702], ["C", 0.1667, 1.0, 0.0702], ["C", 0.3333, 0.3333, 0.0702], ["C", 0.5, 0.6667, 0.0702], ["C", 0.5, 0.1667, 0.0702], ["C", 0.6667, 0.5, 0.0702], ["C", 0.8333, 0.8333, 0.0702], ["C", 0.6667, 1.0, 0.0702], ["C", 0.8333, 0.3333, 0.0702], ["C", 0.0, 0.6667, 0.0702], ["C", 0.0, 0.1667, 0.0702], ["Si", 0.1667, 0.5, 0.1125], ["Si", 0.3333, 0.8333, 0.1125], ["Si", 0.1667, 1.0, 0.1125], ["Si", 0.3333, 0.3333, 0.1125], ["Si", 0.5, 0.6667, 0.1125], ["Si", 0.5, 0.1667, 0.1125], ["Si", 0.6667, 0.5, 0.1125], ["Si", 0.8333, 0.8333, 0.1125], ["Si", 0.6667, 1.0, 0.1125], ["Si", 0.8333, 0.3333, 0.1125], ["Si", 0.0, 0.6667, 0.1125], ["Si", 0.0, 0.1667, 0.1125], ["C", 0.1667, 0.6667, 0.1266], ["C", 0.3333, 0.0, 0.1266], ["C", 0.1667, 0.1667, 0.1266], ["C", 0.3333, 0.5, 0.1266], ["C", 0.5, 0.8333, 0.1266], ["C", 0.5, 0.3333, 0.1266], ["C", 0.6667, 0.6667, 0.1266], ["C", 0.8333, 0.0, 0.1266], ["C", 0.6667, 0.1667, 0.1266], ["C", 0.8333, 0.5, 0.1266], ["C", 0.0, 0.8333, 0.1266], ["C", 0.0, 0.3333, 0.1266], ["Si", 0.1667, 0.6667, 0.1687], ["Si", 0.3333, 0.0, 0.1687], ["Si", 0.1667, 0.1667, 0.1687], ["Si", 0.3333, 0.5, 0.1687], ["Si", 0.5, 0.8333, 0.1687], ["Si", 0.5, 0.3333, 0.1687], ["Si", 0.6667, 0.6667, 0.1687], ["Si", 0.8333, 0.0, 0.1687], ["Si", 0.6667, 0.1667, 0.1687], ["Si", 0.8333, 0.5, 0.1687], ["Si", 0.0, 0.8333, 0.1687], ["Si", 0.0, 0.3333, 0.1687], ["C", 1.0, 0.5, 0.1826], ["C", 0.1667, 0.8333, 0.1826], ["C", 0.0, 0.0, 0.1826], ["C", 0.1667, 0.3333, 0.1826], ["C", 0.3333, 0.6667, 0.1826], ["C", 0.3333, 0.1667, 0.1826], ["C", 0.5, 0.5, 0.1826], ["C", 0.6667, 0.8333, 0.1826], ["C", 0.5, 1.0, 0.1826], ["C", 0.6667, 0.3333, 0.1826], ["C", 0.8333, 0.6667, 0.1826], ["C", 0.8333, 0.1667, 0.1826], ["Si", 1.0, 0.5, 0.2249], ["Si", 0.1667, 0.8333, 0.2249], ["Si", 0.0, 0.0, 0.2249], ["Si", 0.1667, 0.3333, 0.2249], ["Si", 0.3333, 0.6667, 0.2249], ["Si", 0.3333, 0.1667, 0.2249], ["Si", 0.5, 0.5, 0.2249], ["Si", 0.6667, 0.8333, 0.2249], ["Si", 0.5, 1.0, 0.2249], ["Si", 0.6667, 0.3333, 0.2249], ["Si", 0.8333, 0.6667, 0.2249], ["Si", 0.8333, 0.1667, 0.2249], ["C", 0.1667, 0.6667, 0.239], ["C", 0.3333, 0.0, 0.239], ["C", 0.1667, 0.1667, 0.239], ["C", 0.3333, 0.5, 0.239], ["C", 0.5, 0.8333, 0.239], ["C", 0.5, 0.3333, 0.239], ["C", 0.6667, 0.6667, 0.239], ["C", 0.8333, 0.0, 0.239], ["C", 0.6667, 0.1667, 0.239], ["C", 0.8333, 0.5, 0.239], ["C", 0.0, 0.8333, 0.239], ["C", 0.0, 0.3333, 0.239], ["H", 0.1667, 0.6667, 0.2629], ["H", 0.3333, 0.0, 0.2629], ["H", 0.1667, 0.1667, 0.2629], ["H", 0.3333, 0.5, 0.2629], ["H", 0.5, 0.8333, 0.2629], ["H", 0.5, 0.3333, 0.2629], ["H", 0.6667, 0.6667, 0.2629], ["H", 0.8333, 0.0, 0.2629], ["H", 0.6667, 0.1667, 0.2629], ["H", 0.8333, 0.5, 0.2629], ["H", 0.0, 0.8333, 0.2629], ["H", 0.0, 0.3333, 0.2629], ["O", 0.338, 0.1882, 0.8988], ["Y", 0.3099, 0.2985, 0.6804], ["O", 0.6443, 0.3683, 0.9072], ["O", 0.1432, 0.8347, 0.9624], ["O", 0.3233, 0.1516, 0.648], ["O", 0.9196, 0.4035, 0.9089], ["Y", 0.5142, 0.083, 0.8024], ["Y", 0.5422, 0.3114, 0.7456], ["O", 0.6753, 0.8306, 0.6508], ["O", 0.1068, 0.2748, 0.9038], ["O", 0.1562, 0.9548, 0.7029], ["O", 0.6863, 0.0281, 0.6976], ["O", 0.0647, 0.5028, 0.7583], ["O", 0.1937, 0.663, 0.879], ["O", 0.5775, 0.7263, 0.7153], ["O", 0.9494, 0.6715, 0.9105], ["O", 0.463, 0.1939, 0.7002], ["Y", 0.2047, 0.7325, 0.9298], ["O", 0.499, 0.5557, 0.7822], ["Hf", 0.9023, 0.5192, 0.735], ["O", 0.489, 0.5033, 0.9625], ["Hf", 0.8684, 0.6524, 0.7985], ["O", 0.7031, 0.7102, 0.9033], ["O", 0.001, 0.974, 0.6494], ["O", 0.8875, 0.8416, 0.7862], ["O", 0.3839, 0.865, 0.8204], ["O", 0.7026, 0.8329, 0.9636], ["Y", 0.9656, 0.5666, 0.8671], ["O", 0.094, 0.1433, 0.8235], ["O", 0.8211, 0.6404, 0.9642], ["O", 0.8304, 0.6625, 0.6488], ["Y", 0.5153, 0.3331, 0.8678], ["Hf", 0.9891, 0.3049, 0.9368], ["O", 0.3483, 0.1791, 0.963], ["O", 0.9144, 0.3478, 0.7134], ["Y", 0.4973, 0.7464, 0.8089], ["O", 0.274, 0.5844, 0.7123], ["Hf", 0.3429, 0.0117, 0.6795], ["O", 0.8445, 0.182, 0.65], ["O", 0.7623, 0.4821, 0.7712], ["O", 0.3878, 0.8925, 0.7079], ["Y", 0.6277, 0.9616, 0.7436], ["Y", 0.3096, 0.3264, 0.9332], ["O", 0.3647, 0.9251, 0.9071], ["Y", 0.8745, 0.0288, 0.8046], ["Y", 0.7044, 0.2418, 0.6838], ["O", 0.9529, 0.2595, 0.7874], ["Y", 0.2214, 0.4666, 0.8698], ["O", 0.7267, 0.4535, 0.7096], ["O", 0.043, 0.6492, 0.7016], ["O", 0.4108, 0.2134, 0.7853], ["O", 0.0127, 0.7241, 0.7563], ["Y", 0.3014, 0.3253, 0.8028], ["O", 0.3356, 0.6762, 0.9611], ["Hf", 0.828, 0.7908, 0.8678], ["O", 0.8946, 0.0557, 0.7463], ["Y", 0.8813, 0.0387, 0.6805], ["O", 0.3138, 0.652, 0.6491], ["Y", 0.6548, 0.598, 0.6863], ["O", 0.1579, 0.3447, 0.9642], ["O", 0.0672, 0.8677, 0.8579], ["O", 0.4185, 0.7523, 0.762], ["O", 0.5964, 0.143, 0.7533], ["O", 0.9387, 0.9665, 0.8939], ["O", 0.2295, 0.3656, 0.7577], ["O", 0.8661, 0.8076, 0.7022], ["O", 0.6618, 0.337, 0.6477], ["Hf", 0.4155, 0.567, 0.7426], ["O", 0.0005, 0.3964, 0.8471], ["O", 0.4919, 0.999, 0.6501], ["O", 0.5002, 0.9976, 0.9635], ["O", 0.8359, 0.1693, 0.9628], ["O", 0.0161, 0.0281, 0.9639], ["Y", 0.2931, 0.8982, 0.8611], ["O", 0.4876, 0.4895, 0.6508], ["Y", 0.9057, 0.8442, 0.9368], ["Y", 0.49, 0.8031, 0.6785], ["O", 0.1822, 0.8463, 0.648], ["O", 0.6712, 0.3271, 0.9639], ["O", 0.0221, 0.6205, 0.8147], ["O", 0.1724, 0.3373, 0.6481], ["O", 0.3737, 0.5227, 0.9058], ["Y", 0.2287, 0.7353, 0.7385], ["O", 0.7277, 0.8469, 0.8386], ["O", 0.2664, 0.5284, 0.8182], ["O", 0.9896, 0.5129, 0.6468], ["O", 0.7868, 0.6002, 0.8422], ["Y", 0.1349, 0.1118, 0.8703], ["O", 0.4769, 0.1379, 0.8471], ["O", 0.0898, 0.2315, 0.7029], ["O", 0.6509, 0.9728, 0.793], ["Hf", 0.0651, 0.4604, 0.8058], ["Y", 0.9927, 0.9126, 0.7416], ["Y", 0.4832, 0.1347, 0.9319], ["O", 0.3393, 0.3556, 0.8511], ["Hf", 0.8121, 0.484, 0.9345], ["O", 0.993, 0.4877, 0.962], ["Y", 0.5284, 0.6894, 0.9339], ["Hf", 0.0254, 0.2838, 0.7433], ["O", 0.4607, 0.4388, 0.7158], ["Y", 0.1107, 0.4697, 0.6771], ["Hf", 0.0069, 0.7833, 0.6746]]}, "definitions": "The barrier for holes is the channel's valence edge less the insulator's, and that for electrons is the insulator's conduction edge less the channel's. By our own rule, the glass's valence edge passes over one filled level for every 20 anions, which in oxides usually puts it 0.2 to 0.7 eV under the highest, and with nitrogen can put it further. Its conduction edge passes over up to as many empty levels that are spread over fewer than ten atoms.", "run_times": ["r²SCAN and HSE06 on the channel's crystal (8 atoms): 8 s on 16 vCPUs (Intel Xeon).", "melt, quench and vibrations of the glass with PET-MAD, 6 runs (98 atoms): 1,055 to 2,148 s each on 4 vCPUs (AMD EPYC, Intel Xeon).", "r²SCAN relaxation of the glass in the DFT code, 6 runs (98 atoms): 150 to 453 s each on 16 vCPUs (AMD EPYC, Intel Xeon).", "levels of the glass in the DFT code, once with HSE06 and twice with dielectric-dependent PBE0, 6 runs (98 atoms): 297 to 705 s each on 16 vCPUs (AMD EPYC, Intel Xeon).", "melt and quench of the insulator on the channel with PET-MAD, 10 runs (270 atoms): 966 to 1,802 s each on 16 vCPUs (AMD EPYC, Intel Xeon).", "r²SCAN relaxation of the stack in the DFT code, 10 runs (366 atoms): 234 to 799 s each on 16 vCPUs (AMD EPYC, Intel Xeon)."]}